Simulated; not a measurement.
{"formula": "AgCuCdSiTe4", "space_group": "I-4", "property": "point defect", "of": {"defect": "Al on Si's site"}, "method": {"name": "HSE06 supercell at one k-point, with the atoms held where r²SCAN+rVV10 left them after a search in PBEsol, and corrected for its size", "program": "VASP 6.6.1, with our DFT code for the band gap and the permittivities, and pydefect 0.10.1 for the correction", "known_error": "Only two deep acceptors' levels were checked, which were 0.06 and 0.13 eV deeper than measured."}, "notes": ["Charges from +1 to −1 were calculated, in a supercell of 48 atoms whose images lie 11.5 Å apart. There, at one mean-value k-point, away from Γ, VASP relaxed six defect structures with PBEsol, and then, with r²SCAN+rVV10, the best at each charge that the defect held. A relaxation stops, often at its first step in the second functional, once it is predicted to gain under 4 meV more in the first or 8 meV in the second, and that gain is counted. One that runs out of steps may have up to 50 meV left. The size correction (after Kumagai and Oba) uses a static permittivity of 11.9 to 12.7 by axis.", "Only the nearest neighbours are listed, so longer bonds may be left out.", "The remaining notes are on the crystal's structure and ground state.", "r²SCAN+rVV10 puts Cu's and Ag's filled d levels too high, so such a compound's gap is typically 0.6 to 1.1 eV too narrow, and can close.", "With spin–orbit coupling a gap in r²SCAN+rVV10 is usually too narrow, so it needn't be nearer the real one than the gap without."], "caution": "Some of these results are doubtful; see the notes after them.", "structure": {"cell": {"a": 6.231, "c": 12.021}, "sites": [["Ag", "2a", 0, 0, 0], ["Cu", "2b", 0, 0, 0.5], ["Cd", "2c", 0, 0.5, 0.25], ["Si", "2d", 0, 0.5, 0.75], ["Te", "8g", 0.2151, 0.2581, 0.6214]], "relaxed_in": "r²SCAN+rVV10", "starting_structure": "a calculated one from the Open Quantum Materials Database"}, "values": {"host_band_gap_eV": 1.16, "stable_charges": [0, -1], "transition_levels": [{"charges": "0/-1", "above_valence_band_eV": null, "below_conduction_band_eV": null}]}, "ground_state": {"method": "r²SCAN+rVV10", "program": "our DFT code", "energy_above_hull_meV_per_atom": 12, "magnetic_order": "none"}, "notes_on_the_results": {"notes": ["VASP then ran HSE06 on two of the defect's structures and on the perfect cell, with the atoms held. Those are the states that were stable in r²SCAN or might become so, and the hybrid hasn't tested any other charge. The valence-band top is the perfect cell's highest level, moved by r²SCAN's step from its k-point to the true top, and the gap of 1.2 eV is HSE06's by our DFT code. These values leave out spin–orbit coupling, which narrows the ground state's gap by 0.18 eV.", "A carrier is widely spread in the hybrid. In so small a cell its exchange with itself and the size correction then make its level too deep, so that isn't settled. In our tests such acceptors came out 0.15 to 0.35 eV deeper than measured.", "As the Fermi level rises through the gap, the defect's charge goes from 0 to −1. (0/−1) isn't settled, and came out 0.15 eV above the valence-band top and 1.01 eV below the conduction-band bottom. No positive state was found to be stable in the gap.", "Counting from the valence-band top, the study from r²SCAN+rVV10's energies, in the same gap, has (0/−1) shallow, about 0.037 eV from the valence-band top by a hydrogen-like model.", "At a charge of −1, it has 4 Te at 2.61 Å, where Si had 4 Te at 2.54 Å. At a charge of 0, with one unpaired electron, it has 4 Te at 2.61 Å, where Si had 4 Te at 2.54 Å.", "At a charge of 0 a carrier has a wide orbital, which in so small a cell gains up to 0.09 eV too much by exchange with itself, so it may be bound that much less."]}, "run_times": {"this_property": ["Our DFT code, r²SCAN single point, 2 runs (8 atoms): 13 s (36 k-points) and 16 s (200 k-points) on 4 vCPUs.", "Our DFT code, r²SCAN single point with band energies, 3 runs (8 atoms): from 21 s (5×5×5 k-mesh, bands at 3 k-points) to 62 s (5×5×5 k-mesh, bands at 87 k-points) on 4 vCPUs (Intel Xeon), summing to 1.8 min.", "Our DFT code, HSE06 single point with band energies (8 atoms, 75 k-points, bands at 1 k-point): 65 s on 16 vCPUs (AMD EPYC).", "Our DFT code, HSE06 single point (8 atoms, 75 k-points): 52 s on 16 vCPUs (AMD EPYC).", "Our DFT code, r²SCAN DFPT Γ-point phonons, permittivity and Born charges with their ground state (8 atoms, 200 k-points, further k-points of its own for the field's response): 1.9 min on 16 vCPUs (AMD EPYC).", "pydefect, finite-size charge corrections, 6 runs: 2 to 3 s each on 4 vCPUs, summing to 17 s.", "Its runs, timed or not, include those on the perfect crystal, and the semilocal search for the defect's structures."]}}